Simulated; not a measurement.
{"formula": "SrCuO2", "space_group": "Cmcm", "property": "effective masses", "method": {"name": "r²SCAN without spin–orbit coupling or phonons, as the bare bands' conductivity masses, averaged over each edge's carriers at 300 K", "program": "The DFT code and BoltzTraP2 26.3.1", "known_error": "We have no test on magnets, whose masses depend strongly on the functional."}, "notes": ["A carrier's mass is the harmonic mean over directions.", "The distance to the next band is the least at one k-point, among the states within 0.1 eV of the edge.", "The masses are averaged over magnetic domains.", "The moments are held in their order, which a real crystal may have lost at 300 K. Another order, even of nearly the same energy, can halve or double a heavy mass.", "Values are capped at 50 mₑ. A heavier mass is only rough, and the interpolation's noise can make it far too light.", "The remaining notes are on the crystal's structure and ground state.", "r²SCAN can choose the wrong magnetic order, or give one to a crystal that really has none."], "caution": "Some of these results are doubtful; see the notes after them.", "values": {"electron_mass_mₑ": 2.5, "electron_masses_by_direction_mₑ": {"along c": 0.86, "along b": 34, "along a": "over 50"}, "electron_density_of_states_mass_mₑ": 9.2, "effective_density_of_conduction_states_at_300_K_per_cm3": 7e+20, "distance_to_the_next_conduction_band_of_its_spin_eV": 0.11, "hole_mass_mₑ": 0.91, "hole_masses_by_direction_mₑ": {"along c": 0.32, "along b": 6.2, "along a": 47}, "hole_density_of_states_mass_mₑ": 4.6, "effective_density_of_valence_states_at_300_K_per_cm3": 2.5e+20, "distance_to_the_next_valence_band_of_its_spin_eV": 0.23}, "structure": {"cell": {"a": 3.591, "b": 16.222, "c": 3.913}, "sites": [["Sr", "4c", 0, 0.168, 0.25], ["Cu", "4c", 0, 0.4384, 0.25], ["O", "4c", 0, 0.321, 0.25], ["O", "4c", 0, 0.5553, 0.25]], "relaxed_in": "r²SCAN", "starting_structure": "a calculated one from the Materials Project"}, "ground_state": {"method": "r²SCAN", "program": "dft", "energy_above_hull_meV_per_atom": 0, "magnetic_order": "antiferromagnetic"}, "notes_on_the_results": {"notes": ["Electrons: 0.86 mₑ along c, 33.7 along b and 64 along a, with a harmonic mean of 2.49. Their density-of-states mass, with all bands and valleys, is 9.16 mₑ. At the edge's own wavevector, the next band of its spin lies 0.23 eV higher. Among the states within 0.1 eV of the edge, that vertical distance falls to about 0.11 eV.", "The gap of these bands, 1.12 eV, is well under HSE06's, 3.31, but HSE06 can overstate the gaps of such compounds, so either may be the nearer.", "The magnetic cell is twice as large as the crystal's primitive cell. That folds the bands, so the next band can be the same one, brought from another wavevector.", "The remaining notes are on the crystal's structure and ground state.", "Without a U, the gap in r²SCAN of a compound with moments on an open d shell can be several times too narrow."]}, "run_times": {"this_property": ["r²SCAN single point with band energies, 6 runs (16 atoms, 196 k-points, spin-polarised): from 19 s (bands at 1 k-point) to 1.9 min (bands at 320 k-points) on 16 vCPUs, summing to 5.8 min.", "BoltzTraP2, band interpolation and Boltzmann transport (16 atoms, 8 bands, 664 irreducible k-points): 18 s on 4 vCPUs (AMD EPYC).", "Together these used 93 vCPU-minutes."]}}